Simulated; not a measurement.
{"formula": "SrV2O6", "space_group": "Pnma", "property": "orbital make-up of the electronic states", "method": {"name": "r²SCAN, with Löwdin's projections of the states", "program": "our DFT code", "known_error": "In our tests on 61 crystals, our DFT code and VASP agreed within 0.05 eV on a centre and 1 point on a share nine times in ten, but another choice of orbitals often changes a share by 10 to 60% of itself, and typically moves a centre by 0.1 eV, or by 0.3 for an early metal's d and 0.7 for a metal's p."}, "notes": ["Our DFT code projects the states on free atoms' orbitals, made orthogonal by Löwdin's method, and our own script averages over energy, so counts and shares are approximate.", "A shell's centre is the mean energy of the middle 80% of its filled states, over all its element's atoms, and its marks are the means around their 10% and 90% points. Its count includes its share of the bonds, so a formally empty shell has one too.", "What a shell has below the lowest energy that is counted, as in the 2s bands of N, O and F, is left out, so its count can be short.", "Energies are from the valence-band top, and states are counted down to −12 eV. A shell may have gaps between its marks, so its centre is a mean and needn't be a level. Weight in a distant band can pull a mark far out, and the centre too.", "The shares of the highest filled and the lowest empty state are means over any states that are degenerate with them. Those within 0.3 eV can differ, since a flatter band nearby can outweigh that state.", "The rest of the states lies in shells that aren't named, such as most elements' outer s, or in no orbital, as between the atoms. Most metals' empty p shells aren't projected on, so their neighbours' counts and shares take in part of that weight.", "The empty d shell of Sr is projected on for the shares, and not for the counts.", "The d shell of Sr is wide enough to take in part of the neighbours' states, so its weight in the filled states can be too high.", "The remaining notes are on the crystal's structure and ground state.", "In our tests on thirteen oxides of pentavalent V, the gap in r²SCAN was from 13% narrower than the measured one to 30% wider, and more often wider."], "values": {"filled_shells": {"V 3d": {"electrons_per_atom": 2.9, "centre_eV": -2.94, "lower_mark_eV": -4.3, "upper_mark_eV": -1.4}, "O 2p": {"electrons_per_atom": 4.8, "centre_eV": -1.94, "lower_mark_eV": -4.0, "upper_mark_eV": -0.3}}, "shares_within_0.3_eV_of_the_valence_band_top_percent": {"O 2p": 96, "V 3d": 2, "Sr 4d": 1, "the rest": 1}, "shares_within_0.3_eV_of_the_conduction_band_bottom_percent": {"V 3d": 76, "O 2p": 19, "Sr 4d": 1, "the rest": 3}, "shares_of_the_highest_filled_state_percent": {"O 2p": 98, "V 3d": 1, "the rest": 1}, "shares_of_the_lowest_empty_state_percent": {"V 3d": 79, "O 2p": 15, "Sr 4d": 1, "the rest": 4}}, "structure": {"cell": {"a": 9.689, "b": 3.646, "c": 12.715}, "sites": [["Sr", "4c", 0.1338, 0.25, 0.1175], ["V", "4c", 0.0025, 0.25, 0.6324], ["V", "4c", 0.2427, 0.25, 0.4067], ["O", "4c", 0.0336, 0.25, 0.404], ["O", "4c", 0.1711, 0.25, 0.608], ["O", "4c", 0.2817, 0.25, 0.2842], ["O", "4c", 0.3078, 0.25, 0.9307], ["O", "4c", 0.3927, 0.25, 0.4751], ["O", "4c", 0.4744, 0.25, 0.7401]], "relaxed_in": "r²SCAN", "starting_structure": "a measured one from the Crystallography Open Database"}, "ground_state": {"method": "r²SCAN", "program": "our DFT code", "energy_above_hull_meV_per_atom": 0, "magnetic_order": "none"}, "run_times": {"this_property": ["Our DFT code, r²SCAN single point with density of states, 2 runs (36 atoms, 63 k-points, 450-point k-mesh for the density of states): 91 s to 3.0 min each on 16 vCPUs (Intel Xeon).", "Of these, the runs added for the analysis of the shells used 24 vCPU-minutes.", "Of these, the runs added for the analysis of the band edges used 49 vCPU-minutes."]}}